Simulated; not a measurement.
{"formula": "KNa2HfF8", "space_group": "P2/m", "property": "relaxed structure and formation energy", "method": {"name": "r²SCAN", "program": "dft", "known_error": "On oxides and halides in our tests, it missed measured formation enthalpies by 0.07 eV per atom and volumes by 1% on average. Its competing phases and elements may have used any of our builds. Put on one zero, their energies agreed within 0.13 meV per atom in nine of ten, but about one magnetic run in fifty ended in another state."}, "notes": ["DFT took every step of the relaxation. No distortion of lower symmetry was looked for, except any that an order of spins or orbitals brings, so the crystal may be unstable against one.", "The values with spin–orbit coupling rest on a further run, with no atom moved and the spins started along c. All the others leave it out.", "The hull is built from a list of measured and predicted phases of these elements, in the same method. Most of those were relaxed by a learned potential and then loosely by DFT, which in a few left the potential's cell as it was.", "In our tests the cohesive energies of 22 transition metals missed by 0.4 eV per atom on average, and a compound carries its elements' errors in proportion.", "A label such as F1 counts that element's sites, in the structure's order.", "The formation energy is relative to bcc K, bcc Na, hcp Hf and F₂ molecules.", "Our list of phases has no other structure of this formula, so none was compared.", "Its gap is called direct or indirect in the zone of the magnetic cell, which is twice as large as the crystal's primitive cell and folds its bands.", "Where the moments lie on non-metals, the gap in r²SCAN can be far narrower than a hybrid functional's.", "r²SCAN can choose the wrong magnetic order, or give one to a crystal that really has none."], "structure": {"cell": {"a": 4.716, "b": 7.47, "c": 5.251, "beta": 90.14}, "sites": [["K", "1a", 0, 0, 0], ["Na", "2l", 0.5, 0.2693, 0.5], ["Hf", "1b", 0, 0.5, 0], ["F", "2m", 0.2093, 0, 0.5309], ["F", "2n", 0.2473, 0.5, 0.689], ["F", "4o", 0.2349, 0.3035, 0.1513]], "relaxed_in": "r²SCAN", "before_relaxation": {"source": "a calculated one from the Alexandria database", "space_group": "P2/m", "cell": {"a": 4.809, "b": 7.543, "c": 5.371, "beta": 90.69}, "sites": [["K", "1a", 0, 0, 0], ["Na", "2l", 0.5, 0.2736, 0.5], ["Hf", "1b", 0, 0.5, 0], ["F", "2m", 0.2082, 0, 0.5379], ["F", "2n", 0.2442, 0.5, 0.697], ["F", "4o", 0.231, 0.3052, 0.1525]]}}, "values": {"formation_energy_eV_per_atom": -3.223, "energy_above_hull_meV_per_atom": 50, "cohesive_energy_eV_per_atom": 4.59, "band_gap_eV": 2.42, "gap_is_direct": true, "least_direct_gap_eV": 2.42, "density_g_per_cm3": 3.73, "volume_Å3_per_atom": 15.41, "magnetic_order": "antiferromagnetic", "kind_of_order_is_decided_in_this_method": true, "net_moment_μB_per_formula_unit": 0.0, "formation_energy_with_spin_orbit_eV_per_atom": -3.222, "band_gap_with_spin_orbit_eV": 2.41, "dimensions_of_bonding": 3, "is_polar": false, "nearest_neighbours_Å": {"F–F": 2.0, "Hf–F": 2.0, "Na–F": 2.23, "K–F": 2.64}, "neighbours": {"K": "8 F (4 at 2.64, 2 at 2.66 and 2 at 2.95 Å)", "Na": "6 F (2 at 2.23, 2 at 2.32 and 2 at 2.44 Å)", "Hf": "6 F (4 at 2.00 and 2 at 2.01 Å) [HfF₆ octahedron, angles 86 to 94°]", "F1": "1 F at 2.00 Å, 2 Na at 2.44 Å and 2 K at 2.66 and 2.95 Å", "F2": "1 Hf at 2.01 Å and 2 Na at 2.32 Å", "F3": "1 Hf at 2.00 Å, 1 Na at 2.23 Å and 1 K at 2.64 Å"}, "shortest_distances_of_other_pairs_Å": {"Na–Na": 3.45, "K–Hf": 3.73, "Na–Hf": 3.92}, "lowest_mixture_of_other_formulas": [{"formula": "Na5Hf2F13", "space_group": "C2/m", "share_of_atoms": 0.667, "formation_energy_eV_per_atom": -3.606, "structure_is_from": "the Materials Project"}, {"formula": "KF3", "space_group": "Pnma", "share_of_atoms": 0.167, "formation_energy_eV_per_atom": -1.571, "structure_is_by_analogy": true}, {"formula": "K3HfF7", "space_group": "I4_1/a", "share_of_atoms": 0.092, "formation_energy_eV_per_atom": -3.59, "structure_is_by_analogy": true}, {"formula": "K2HfF6", "space_group": "C2/c", "share_of_atoms": 0.075, "formation_energy_eV_per_atom": -3.712, "structure_is_from": "the Materials Project"}], "energy_above_that_mixture_meV_per_atom": 50, "lower_form_from_a_second_start": {"space_group": "P2/m", "cell": {"a": 5.001, "b": 7.572, "c": 5.037, "beta": 89.36}, "sites": [["K", "1a", 0, 0, 0], ["Na", "2l", 0.5, 0.2768, 0.5], ["Hf", "1b", 0, 0.5, 0], ["F", "2m", 0.3123, 0, 0.5601], ["F", "2n", 0.254, 0.5, 0.6887], ["F", "4o", 0.2147, 0.3055, 0.1629]]}}, "notes_on_the_results": {"notes": ["Through its 6 F, Na shares edges with 2 Na, and corners with 4 Hf. Through its 6 F, Hf shares corners with 8 Na. That count leaves out K.", "Started from a learned potential's guess instead, DFT relaxes the crystal into another form, with space group P2/m and 15.89 Å³ per atom, which is 12 meV per atom lower, and which the energy above the hull doesn't count. That form is antiferromagnetic, with moments of up to 0.48 μB within atomic spheres.", "Neighbours in that form: K has 8 F (4 at 2.68, 2 at 2.70 and 2 at 3.24 Å). Na has 6 F (2 at 2.24, 2 at 2.29 and 2 at 2.31 Å). Hf has 6 F (4 at 2.00 and 2 at 2.01 Å) [HfF₆ octahedron, angles 85 to 95°]. F1 has 1 F at 1.97 Å, 2 Na at 2.31 Å and 2 K at 2.70 and 3.24 Å. F2 has 1 Hf at 2.01 Å and 2 Na at 2.29 Å. F3 has 1 Hf at 2.00 Å, 1 Na at 2.24 Å and 1 K at 2.68 Å. The shortest Na–Na distance is 3.38 Å, K–Hf 3.79 Å and Na–Hf 3.91 Å.", "The other values and the later notes are of the crystal, and not of that form."]}, "run_times": {"relaxation_and_ground_state": ["The learned potential PET-MAD, first guess at the structure, which DFT may not use (12 atoms): 17 s on 4 vCPUs (AMD EPYC).", "r²SCAN single point, 17 runs (12 atoms): from 12 s (60 k-points, light settings) to 26 s (72 k-points, spin-polarised, light settings) on 4 vCPUs (Intel Xeon), summing to 5.3 min.", "r²SCAN single point, 27 runs (spin-polarised): from 4 s (24 atoms, 36 k-points, light settings) to 43 s (24 atoms, 96 k-points) on 16 vCPUs, summing to 6.3 min.", "r²SCAN relaxation, 4 runs (12 atoms, spin-polarised): from 4 s (60 k-points, 2 steps) to 37 s (224 k-points, 9 steps) on 16 vCPUs, summing to 60 s.", "r²SCAN single point, 2 runs (12 atoms, 60 k-points, spin-polarised, light settings): 2.1 to 2.3 min each on 4 vCPUs (Intel Xeon).", "r²SCAN single point, 8 runs (24 atoms, spin-polarised, light settings): from 8 s (36 k-points) to 28 s (30 k-points) on 16 vCPUs, summing to 2.9 min.", "r²SCAN single point with band energies, 3 runs (24 atoms, spin-polarised): from 19 s (3×3×3 k-mesh, bands at 12 k-points) to 52 s (120 k-points, bands at 60 k-points) on 16 vCPUs (Intel Xeon), summing to 1.9 min.", "r²SCAN+SOC single point with band energies (24 atoms, 3×3×3 k-mesh, bands at 12 k-points): 61 s on 16 vCPUs (Intel Xeon).", "Together these used 4.1 vCPU-hours."]}}